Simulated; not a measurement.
{"formula": "La3IrAu", "space_group": "Cmcm", "property": "plasma frequency and Fermi velocity", "method": {"name": "r²SCAN", "program": "The DFT code and BoltzTraP2 26.3.1", "known_error": "In our tests on 28 metals, its plasma frequencies missed the measured ones by 13% in the median and were mostly too high, most of all in the magnets Fe and FeSn, at 1.7 and 2.6 times the measured."}, "notes": ["BoltzTraP2 interpolated the bands from 810 irreducible k-points. The sums over the Fermi surface are at 300 K, without spin–orbit coupling. The plasma frequency is Drude's, unscreened. All electrons are taken to have one mean free path λ, which isn't calculated. Correlations that make electrons heavier are left out."], "values": {"plasma_frequency_eV": 2.76, "rms_fermi_velocity_1e5_m_per_s": 3.2, "resistivity_times_mean_free_path_1e-16_ohm_m2": 22.5, "lowest_plasma_frequency_eV": 2.43, "highest_plasma_frequency_eV": 3.24, "resistivity_times_mean_free_path_along_best_axis_1e-16_ohm_m2": 16.8, "resistivity_times_mean_free_path_along_worst_axis_1e-16_ohm_m2": 28.5}, "structure": {"cell": {"a": 4.207, "b": 13.44, "c": 10.76}, "sites": [["La", "4c", 0, 0.0822, 0.25], ["La", "8f", 0, 0.3638, 0.0599], ["Ir", "4a", 0, 0, 0], ["Au", "4c", 0, 0.7497, 0.25]], "relaxed_in": "r²SCAN", "starting_structure": "a calculated one from the Alexandria database"}, "ground_state": {"method": "r²SCAN", "program": "dft", "energy_above_hull_meV_per_atom": 12, "magnetic_order": "none"}, "notes_on_the_results": {"notes": ["The plasma frequency is 3.24 eV along c, 2.54 along b and 2.43 along a, with a root mean square of 2.76. On their own k-mesh, these sums have 0.87 states per eV and atom at the Fermi level.", "The resistivity times λ is 16.8 × 10⁻¹⁶ Ω m² along c, 25.6 along b and 28.5 along a, with a harmonic mean of 22.5."]}, "run_times": {"this_property": ["r²SCAN single point with band energies, 7 runs (10 atoms, 180 k-points): from 17 s (bands at 66 k-points) to 53 s (bands at 810 k-points) on 16 vCPUs (AMD EPYC), summing to 3.4 min.", "BoltzTraP2, band interpolation and Boltzmann transport, 4 runs (10 atoms, 8 bands): from 3 s (306 irreducible k-points) to 7 s (810 irreducible k-points) on 4 vCPUs (AMD EPYC), summing to 18 s.", "Together these used 55 vCPU-minutes."]}}